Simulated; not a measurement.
{"formula": "MgMn3Pd6", "space_group": "P-1", "property": "Bader charges", "method": {"name": "r²SCAN, with Bader's analysis of the density", "program": "our DFT code", "known_error": "In our tests on over 100 crystals, our DFT code's and VASP's mean charges of an element differed by 0.01 e in the median, and by about 0.3 e at most, in perchlorates, where our DFT code's match a calculation with all the electrons."}, "notes": ["Sites are numbered by element in the order of the structure's list, and are given only where an element's atoms differ by 0.05 e or more.", "A Bader charge is not an oxidation state: in a salt it's usually smaller, and in an alloy it also counts how the atoms share the space.", "Our own script averages the atoms' charges, and gives any maximum of the density on a bond between two like atoms of a non-metal or metalloid to those atoms.", "Electrons between the atoms, as in an electride, count as an atom's unless the density has a maximum there.", "The remaining notes are on the crystal's structure and ground state.", "r²SCAN can give a metal moments that are too large, or that the real one lacks, and can choose the wrong order."], "caution": "The crystal's structure or ground state is in some doubt; see the notes after the results.", "values": {"mean_charges_e": {"Mg": 1.59, "Mn": 0.83, "Pd": -0.68}, "charges_of_unlike_sites_e": {"Mn1": 0.8, "Mn2": 0.82, "Mn3": 0.88, "Pd1": -0.59, "Pd2": -0.67, "Pd3": -0.65, "Pd4": -0.41, "Pd5": -0.88, "Pd6": -0.89}, "mean_basin_volumes_Å3": {"Mg": 5.4, "Mn": 11.5, "Pd": 18.4}}, "structure": {"cell": {"a": 4.642, "b": 7.378, "c": 9.685, "alpha": 68.6, "beta": 77, "gamma": 81.52}, "sites": [["Mg", "2i", 0.2219, 0.0556, 0.1051], ["Mn", "2i", 0.2442, 0.6422, 0.3043], ["Mn", "2i", 0.2489, 0.4677, 0.893], ["Mn", "2i", 0.2664, 0.2373, 0.5018], ["Pd", "2i", 0.2379, 0.9418, 0.3992], ["Pd", "2i", 0.2425, 0.3541, 0.1994], ["Pd", "2i", 0.2455, 0.5482, 0.5963], ["Pd", "2i", 0.2628, 0.8515, 0.6999], ["Pd", "2i", 0.266, 0.1593, 0.8022], ["Pd", "2i", 0.2675, 0.7486, 0.0069]], "relaxed_in": "r²SCAN", "starting_structure": "a calculated one from the Alexandria database"}, "ground_state": {"method": "r²SCAN", "program": "our DFT code", "energy_above_hull_meV_per_atom": 17, "magnetic_order": "antiferromagnetic"}, "notes_on_the_results": {"notes": ["The remaining notes are on the crystal's structure and ground state.", "The crystal's relaxation began in space group P2_1/m with 20 atoms in the primitive cell, and didn't keep that symmetry.", "Against the structure on which the magnetic orders were first compared, the lowest one's relaxation strains the crystal by up to 13.4% and shifts atoms by up to 0.13 Å."]}, "run_times": {"this_property": ["Our DFT code, r²SCAN single point with Bader charges (40 atoms, 180 k-points, spin-polarised): 7.1 min on 32 vCPUs (Intel Xeon)."]}}